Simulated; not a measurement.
{"formula": "SeF", "space_group": "P1", "property": "spin–orbit splittings at the band edges", "method": {"name": "r²SCAN with spin–orbit coupling", "program": "dft", "known_error": "In our tests on 11 semiconductors with no atom heavier than tellurium, r²SCAN's split-off energies were typically 5% under the measured ones (in Carrier and Wei, arXiv:cond-mat/0403409), while its gaps are usually too narrow, and its spin splittings have had only one test against measurement (Sakano et al., arXiv:1205.3005)."}, "notes": ["The bands, and so the gap, were made self-consistent with spin–orbit coupling, with no atom moved.", "Coordinates of k are in the reciprocal axes of the conventional cell.", "The remaining notes are on the crystal's structure and ground state.", "The gap of a halide in r²SCAN+rVV10 is typically 25 to 35% too narrow, by our tests."], "caution": "The crystal's structure or ground state is in some doubt; see the notes after the results.", "structure": {"cell": {"a": 4.871, "b": 4.538, "c": 7.569, "alpha": 100.03, "beta": 103.29, "gamma": 98.06}, "sites": [["Se", "1a", 0, 0, 0], ["Se", "1a", 0.1089, 0.6205, 0.666], ["Se", "1a", 0.4187, 0.0013, 0.233], ["Se", "1a", 0.6628, 0.6648, 0.0945], ["F", "1a", 0.1384, 0.4414, 0.4505], ["F", "1a", 0.4356, 0.895, 0.6951], ["F", "1a", 0.7475, 0.4046, 0.6141], ["F", "1a", 0.944, 0.8885, 0.5719]], "relaxed_in": "r²SCAN+rVV10", "starting_structure": "a calculated one from the Alexandria database"}, "values": {"r²SCAN_gap_without_the_coupling_eV": 1.74, "r²SCAN_gap_with_the_coupling_eV": 1.65, "valence_top_at": "near k = (0.39, 0.44, −0.47)", "conduction_bottom_at": "near k = (0.51, 0.01, −0.38)", "valence_spin_splitting_meV": 160, "conduction_spin_splitting_meV": 13, "conduction_spin_splitting_coefficient_α_eV_Å": 0.21}, "ground_state": {"method": "r²SCAN+rVV10", "program": "dft", "energy_above_hull_meV_per_atom": 38, "magnetic_order": "none"}, "notes_on_the_results": {"notes": ["Without the coupling, neither edge is a threefold level that lies clear of the other bands, so no split-off energy is given.", "Spins at the valence edge: the band's two branches lie 157 meV apart. The edge lies 0.186 Å⁻¹ from the zone-boundary point k = (−0.5, 0.5, 0.5), where time reversal makes them meet, and 110 meV higher than the band there. The mean of the two branches is higher at the edge too, and without the coupling the edge already lies 0.18 Å⁻¹ from that point. So it has been moved by something besides the splitting, and no linear coefficient describes it. Close to that point the band's branches part by 2αk, with α of 0.73 eV Å roughly along [3 1 0], 0.22 roughly along [0 1 0], and next to nothing at right angles to both, which doesn't count as the edge's.", "Spins at the conduction edge: the band's two branches lie 13 meV apart. The edge lies 0.118 Å⁻¹ from the zone-boundary point k = (0.5, 0, −0.5), where time reversal makes them meet, and 3.1 meV lower than the band there. Near that point they part by 2αk, with a linear coefficient α of 0.21 eV Å roughly along [3 1 0], 0.12 roughly along [0 1 0], and next to nothing at right angles to both. The edge's offset is partly in a direction with less splitting, and parts the levels only as 0.034 Å⁻¹ would at the largest α. The spins mix Rashba's pattern with Dresselhaus's. Their component along any one axis makes up at most 77% of their squared length, with each direction of k weighted by its splitting squared. Rashba's pattern makes up 20% of the spins' squared length, with the same weights.", "The remaining notes are on the crystal's structure and ground state.", "The crystal's relaxation moved far from the starting structure."]}, "run_times": {"this_property": ["r²SCAN single point (8 atoms, 72 k-points): 8 s on 4 vCPUs (AMD EPYC).", "r²SCAN single point (8 atoms, 280 k-points): 13 s on 16 vCPUs (AMD EPYC).", "r²SCAN single point with band energies (8 atoms, 72 k-points, bands at 198 k-points): 11 s on 16 vCPUs (AMD EPYC).", "r²SCAN single point with band energies, 2 runs (8 atoms, 72 k-points): 14 s (bands at 22 k-points) and 15 s (bands at 15 k-points) on 4 vCPUs (AMD EPYC).", "r²SCAN+SOC single point with band energies (8 atoms, 72 k-points, with a search for the band edges over many further k-points): 29 s on 16 vCPUs (AMD EPYC).", "Together these used 17 vCPU-minutes."]}}